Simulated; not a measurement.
{"formula": "La2ScMg", "space_group": "P4mm", "property": "relaxed structure and formation energy", "method": {"name": "r²SCAN", "program": "dft", "known_error": "On alloys and other crystals with few anions or none in our tests, it missed measured formation enthalpies by 0.05 eV per atom and volumes by 1.5% on average. Its competing phases and elements may have used any of our builds. Put on one zero, their energies agreed within 0.13 meV per atom in nine of ten, but about one magnetic run in fifty ended in another state."}, "notes": ["The hull is built from a list of measured and predicted phases of these elements, in the same method. Most of those were relaxed by a learned potential and then loosely by DFT, which in a few left the potential's cell as it was.", "In our tests the cohesive energies of 22 transition metals missed by 0.4 eV per atom on average, and a compound carries its elements' errors in proportion.", "The states at the Fermi level are averaged over about 0.1 eV.", "A label such as La1 counts that element's sites, in the structure's order.", "The formation energy is relative to double hcp La, hcp Sc (ferromagnetic in r²SCAN, unlike the real metal; the moments lower that metal by about 40 meV per Sc atom) and hcp Mg.", "Our list of phases has no other structure of this formula, so none was compared.", "r²SCAN can give a metal moments that are too large, or that the real one lacks, and can choose the wrong order."], "structure": {"cell": {"a": 3.704, "c": 9.029}, "sites": [["La", "1a", 0, 0, 0], ["La", "1b", 0.5, 0.5, 0.295], ["Sc", "1a", 0, 0, 0.5532], ["Mg", "1b", 0.5, 0.5, 0.7439]], "relaxed_in": "r²SCAN", "before_relaxation": {"source": "a calculated one from the Alexandria database", "space_group": "P4mm", "cell": {"a": 3.693, "c": 8.885}, "sites": [["La", "1a", 0, 0, 0], ["La", "1b", 0.5, 0.5, 0.2994], ["Sc", "1a", 0, 0, 0.5574], ["Mg", "1b", 0.5, 0.5, 0.7451]]}}, "values": {"formation_energy_eV_per_atom": -0.006, "energy_above_hull_meV_per_atom": 63, "cohesive_energy_eV_per_atom": 3.41, "band_gap_eV": 0.0, "states_at_fermi_level_per_eV_per_atom": 0.97, "unenhanced_sommerfeld_coefficient_mJ_per_K2_per_mol_of_atoms": 2.29, "density_g_per_cm3": 4.65, "volume_Å3_per_atom": 30.96, "magnetic_order": "antiferromagnetic", "kind_of_order_is_decided_in_this_method": true, "net_moment_μB_per_formula_unit": 0.0, "dimensions_of_bonding": 3, "is_polar": true, "nearest_neighbours_Å": {"Sc–Mg": 3.13, "La–Mg": 3.49, "La–Sc": 3.51}, "neighbours": {"La1": "4 Mg at 3.49 Å and 8 La (4 at 3.70 and 4 at 3.74 Å)", "La2": "4 Sc at 3.51 Å and 8 La (4 at 3.70 and 4 at 3.74 Å)", "Sc": "4 Mg at 3.13 Å, 4 La at 3.51 Å and 4 Sc at 3.70 Å", "Mg": "4 Sc at 3.13 Å, 4 La at 3.49 Å and 4 Mg at 3.70 Å"}, "lowest_mixture_of_other_formulas": [{"formula": "La4Mg", "space_group": "I4/mmm", "share_of_atoms": 0.417, "formation_energy_eV_per_atom": -0.065, "structure_is_from": "the Materials Project"}, {"formula": "LaMg", "space_group": "Pm-3m", "share_of_atoms": 0.333, "formation_energy_eV_per_atom": -0.125, "structure_is_from": "the Materials Project"}, {"formula": "Sc", "share_of_atoms": 0.25}], "energy_above_that_mixture_meV_per_atom": 63}, "notes_on_the_results": {"notes": ["DFT reaches this structure both by itself and after a learned potential has taken the relaxation's first steps. No distortion of lower symmetry was looked for, except any that an order of spins or orbitals brings, so the crystal may be unstable against one."]}, "run_times": {"relaxation_and_ground_state": ["The learned potential PET-MAD, first guess at the structure, which DFT may not use (4 atoms): 15 s on 4 vCPUs (AMD EPYC).", "r²SCAN single point, 15 runs: from 13 s (4 atoms, 256 k-points, light settings) to 57 s (8 atoms, 128 k-points, spin-polarised, light settings) on 4 vCPUs, summing to 8.1 min.", "r²SCAN single point (8 atoms, 900 k-points, spin-polarised): 52 s on 16 vCPUs (Intel Xeon).", "r²SCAN relaxation, 2 runs (4 atoms, spin-polarised): 42 s (128 k-points, 4 steps) and 99 s (324 k-points, 7 steps) on 4 vCPUs (Intel Xeon).", "r²SCAN relaxation, 2 runs (4 atoms, spin-polarised, 5 steps): 82 s (1,800 k-points) and 90 s (1,620 k-points) on 16 vCPUs (Intel Xeon).", "r²SCAN single point with band energies (8 atoms, 900 k-points, bands at 124 k-points, spin-polarised): 2.0 min on 16 vCPUs (Intel Xeon).", "Together these used 2.2 vCPU-hours."]}}